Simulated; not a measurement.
{"formula": "TiSiO4", "space_group": "F-43m", "property": "point defect", "of": {"defect": "Si on Ti's site"}, "method": {"name": "DD-RSH-CAM supercell at one k-point, with the atoms held where r²SCAN left them after a search in PBEsol, and corrected for its size", "program": "VASP 6.6.1, with our DFT code for the band gap and the permittivities, and pydefect 0.10.1 for the correction"}, "notes": ["An electron that might trap itself beside it wasn't sought.", "The remaining notes are on the crystal's structure and ground state.", "In a wide-gap oxide of Ti, V, Nb, Ta, Mo or W, the gap in r²SCAN is typically 0 to 15% below the measured edge of absorption, by our tests."], "caution": "Some of these results are doubtful; see the notes after them.", "values": {"stable_charges": null, "transition_levels": null}, "structure": {"cell": {"a": 7.89}, "sites": [["Ti", "4a", 0, 0, 0], ["Si", "4c", 0.25, 0.25, 0.25], ["O", "16e", 0.1316, 0.1316, 0.1316]], "relaxed_in": "r²SCAN", "starting_structure": "a calculated one from the Alexandria database"}, "ground_state": {"method": "r²SCAN", "program": "our DFT code", "energy_above_hull_meV_per_atom": 85, "magnetic_order": "none"}, "notes_on_the_results": {"notes": ["Charges from +2 to −2 were calculated, in a supercell of 48 atoms whose images lie 11.2 Å apart. There, at one mean-value k-point, away from Γ, VASP relaxed 17 defect structures with PBEsol, and then, with r²SCAN, the best at each charge that the defect held. A relaxation stops, often at its first step in the second functional, once it is predicted to gain under 4 meV more in the first or 8 meV in the second, and that gain is counted. One that runs out of steps may have up to 50 meV left. The size correction (after Kumagai and Oba) uses a static permittivity of 4.7.", "VASP then ran DD-RSH-CAM on five of the defect's structures and on the perfect cell, with the atoms held. Those are the states that were stable in r²SCAN or might become so, and the hybrid hasn't tested any other charge. The valence-band top is the perfect cell's highest level, moved by r²SCAN's step from its k-point to the true top, and the gap of 9.5 eV is DD-RSH-CAM's by our DFT code. DD-RSH-CAM's share of exact exchange falls from 100% at short range to 41% at long range, which is the inverse of the crystal's electronic permittivity, and is half way between at 0.4 Å. Where a band edge is made of d levels whose shell isn't full, DD-RSH-CAM's gap can be far too wide: by 1 to 3 eV in the monoxides from MnO to NiO (Liu et al., 2020, J. Phys.: Condens. Matter 32, 015502). In our tests it is 0.7 eV too wide in TiO₂, whose shell is empty, and in LiCoO₂, whose cobalt has no moment, it is 6.5 eV where HSE06 gives 4.2.", "Its levels in DD-RSH-CAM aren't settled, since not every run finished soundly.", "Counting from the valence-band top, the study from r²SCAN's energies, in HSE06's gap of 5.9 eV, has (+1/0) at 0.55 eV. That puts (+1/0) 5.30 eV below HSE06's conduction-band bottom. That study's energy at a charge of +1 isn't plain r²SCAN's, whose self-interaction tends to spread a carrier. The trapped hole's energy is taken from its orbital, as calculated in the same structure without that carrier. Not all of that study's levels are settled.", "These further numbers aren't settled. By DD-RSH-CAM's own states, at +2, +1, 0 and −1, (+1/0) lies 1.65 eV above the valence-band top, and (0/−1) lies 1.98 eV below the conduction-band bottom."], "on_the_method": {"known_error": "This sort of defect wasn't checked systematically, but donors' levels deeper than 0.1 eV were 0.4 eV from measured ones on average, and anion vacancies' 0.2 eV."}}, "run_times": {"this_property": ["Our DFT code, r²SCAN DFPT permittivity and Born charges with their ground state (6 atoms, 4×4×4 k-mesh, further k-points of its own for the field's response): 7 s on 4 vCPUs (Intel Xeon Platinum 8488C).", "Our DFT code, RPA@r²SCAN dielectric matrix at one q-point with its ground state (6 atoms, 4 k-points, 1,102 empty bands, 150 eV screening cutoff): 9 s on 16 vCPUs (AMD EPYC).", "Our DFT code, DD-RSH-CAM single point (6 atoms, 4×4×4 k-mesh): 11 s on 16 vCPUs (AMD EPYC).", "Our DFT code, r²SCAN single point (6 atoms, 4×4×4 k-mesh): 4 s on 4 vCPUs (AMD EPYC).", "Our DFT code, HSE06 single point (6 atoms, 4×4×4 k-mesh): 13 s on 16 vCPUs (AMD EPYC).", "Our DFT code, r²SCAN single point with band energies (6 atoms, 6×6×6 k-mesh, bands at 4 k-points): 5 s on 4 vCPUs (AMD EPYC).", "Our DFT code, r²SCAN DFPT Γ-point phonons, permittivity and Born charges with their ground state (6 atoms, 4×4×4 k-mesh, further k-points of its own for the field's response): 20 s on 4 vCPUs (AMD EPYC).", "pydefect, finite-size charge corrections, 22 runs: 2 to 3 s each on 4 vCPUs (AMD EPYC), summing to 47 s.", "Its runs, timed or not, include those on the perfect crystal, and the semilocal search for the defect's structures."]}}